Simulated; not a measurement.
{"material": "amorphous CaZrO₃ on Ge", "family": "amorphous insulators on silicon, germanium and other cubic channels", "design": {"channel": "Ge", "host": "Ca", "guest": "Zr", "share": 0.5, "nitrogen": 0}, "what": "one periodic stack of amorphous CaZrO₃ and Ge(001), with two interfaces", "formula": "Ca25Zr25Ge88O91", "method": "A stack is periodic, with two abrupt interfaces on Ge(001), and has no native oxide, interlayer, hydrogen or fixed charge. The insulator has just enough extra anions to take the electrons of the faces' cut bonds. The insulator was melted and quenched between the faces by the learned potential PET-MAD, with every mass set to 25 u, under restraints that keep the channel whole, its back bonds free of anions, the anions apart and the film unpolarised. Then r²SCAN relaxed it for up to about eight steps at one k-point, with the channel's inner planes held, and lined up the two sides by the potentials at their atoms. The insulator's edges are medians over 6 cells of the glass alone, which PET-MAD quenched and r²SCAN relaxed. They are from PBE0 with 1/ε∞ of exact exchange, in one snapshot of PET-MAD's zero-point and 300 K vibrations. The channel's edges are HSE06's at r²SCAN's lattice, with the valence edge raised as spin–orbit coupling raises r²SCAN's. The code is our DFT code, but for the channel's lattice and spin–orbit shift and the glass's ε∞, which are VASP's.", "check_against_measurements": {"summary": "This method failed its check, against internal photoemission from one group on 12 channels and photoemission from seven groups on silicon. Between channels, a change in the insulator's conduction edge over the channel's valence edge was 0.68 eV off (root mean square), where 0.5 was allowed and predicting no change gives 0.70. A change of insulator was 0.69 eV off for electrons, against 0.64, and 0.87 for holes, against 0.92. Without silica, both were about twice as far off as predicting no change. Against internal photoemission, the conduction edges of insulators other than silica lay 0.5 eV too low on silicon, on average, and 0.5 eV too high on germanium. Barriers for holes were 0.7 eV too high on average, and Al₂O₃'s and HfO₂'s on silicon 0.9 to 2.3 eV too high. Nine of the alloy channels weren't compared, SiGe among them. The channel's gap, which the barrier for electrons subtracts, is unchecked, as are the density, the permittivity and the bonds.", "properties": {}}, "caveats": ["The potential feels no long-range field, and it sets where the ions near the interface end up, and so the interface's dipole. Melting eight pairs again in r²SCAN moved their mean barriers by up to 0.7 eV, and the standard errors leave that out.", "A stack has a gap if r²SCAN gives it over 0.3 eV at its one k-point. The others are averaged in, and the mean is unsound if they are the majority.", "By our own rule, a cell is partly crystallised if its cations' strongest Bragg peak is over half a perfect crystal's. Glassy ones have 0.15 to 0.4 of it, and some lie between.", "The hybrid's gaps of these glasses can miss those of real films by about 2 eV either way. Silica's is 9.9 eV against a measured 8.9 (Afanas'ev and Stesmans, 2000)."], "this_stack": {"electron_barrier_ev": 3.109, "hole_barrier_ev": 2.124, "r2scan_gap_at_one_k_point_ev": 0.531}, "mean_of_all_stacks": {"electron_barrier_ev": 2.58, "hole_barrier_ev": 2.653, "percent_with_a_gap": 100.0}, "partly_crystallised": false, "strongest_bragg_peak_of_the_cations": 0.279, "mean_atom_of_the_channel_faces": {"bonds_to_insulator_anions": 1.938, "bonds_to_insulator_cations": 0.0, "bonds_along_the_face": 0.0, "share_with_under_four_bonds": 0.062}, "largest_force_left_ev_angstrom": 0.067, "quench_ps": 13.8, "structure_from_learned_potential": {"lattice_angstrom": [[11.361, 0.0, 0.0], [0.0, 11.361, 0.0], [0.0, 0.0, 33.195]], "sites_fractional": [["Ge", 0.0302, 0.0152, 0.4227], ["Ge", 0.2232, 0.2433, 0.4308], ["Ge", 0.9869, 0.4958, 0.4159], ["Ge", 0.2606, 0.7624, 0.439], ["Ge", 0.4913, 0.9672, 0.4371], ["Ge", 0.7878, 0.2843, 0.4309], ["Ge", 0.5114, 0.5136, 0.4228], ["Ge", 0.7276, 0.7203, 0.4324], ["Ge", 0.1265, 0.3724, 0.3805], ["Ge", 0.3828, 0.1263, 0.3936], ["Ge", 0.1435, 0.8705, 0.3846], ["Ge", 0.3695, 0.6376, 0.3867], ["Ge", 0.6358, 0.3763, 0.3855], ["Ge", 0.8814, 0.1317, 0.3866], ["Ge", 0.6252, 0.8698, 0.3885], ["Ge", 0.8638, 0.6328, 0.381], ["Ge", 0.999, 0.2488, 0.3405], ["Ge", 0.2594, 0.0062, 0.3441], ["Ge", 0.0033, 0.7559, 0.343], ["Ge", 0.2553, 0.504, 0.3429], ["Ge", 0.5027, 0.2492, 0.3459], ["Ge", 0.7511, 0.0013, 0.3458], ["Ge", 0.5007, 0.7515, 0.3428], ["Ge", 0.7487, 0.5003, 0.3403], ["Ge", 0.125, 0.125, 0.2995], ["Ge", 0.375, 0.375, 0.2995], ["Ge", 0.125, 0.625, 0.2995], ["Ge", 0.375, 0.875, 0.2995], ["Ge", 0.625, 0.125, 0.2995], ["Ge", 0.875, 0.375, 0.2995], ["Ge", 0.625, 0.625, 0.2995], ["Ge", 0.875, 0.875, 0.2995], ["Ge", 0.0, 0.0, 0.2567], ["Ge", 0.25, 0.25, 0.2567], ["Ge", 0.0, 0.5, 0.2567], ["Ge", 0.25, 0.75, 0.2567], ["Ge", 0.5, 0.0, 0.2567], ["Ge", 0.75, 0.25, 0.2567], ["Ge", 0.5, 0.5, 0.2567], ["Ge", 0.75, 0.75, 0.2567], ["Ge", 0.125, 0.375, 0.2139], ["Ge", 0.375, 0.125, 0.2139], ["Ge", 0.125, 0.875, 0.2139], ["Ge", 0.375, 0.625, 0.2139], ["Ge", 0.625, 0.375, 0.2139], ["Ge", 0.875, 0.125, 0.2139], ["Ge", 0.625, 0.875, 0.2139], ["Ge", 0.875, 0.625, 0.2139], ["Ge", 0.0, 0.25, 0.1711], ["Ge", 0.25, 0.0, 0.1711], ["Ge", 0.0, 0.75, 0.1711], ["Ge", 0.25, 0.5, 0.1711], ["Ge", 0.5, 0.25, 0.1711], ["Ge", 0.75, 0.0, 0.1711], ["Ge", 0.5, 0.75, 0.1711], ["Ge", 0.75, 0.5, 0.1711], ["Ge", 0.125, 0.125, 0.1283], ["Ge", 0.375, 0.375, 0.1283], ["Ge", 0.125, 0.625, 0.1283], ["Ge", 0.375, 0.875, 0.1283], ["Ge", 0.625, 0.125, 0.1283], ["Ge", 0.875, 0.375, 0.1283], ["Ge", 0.625, 0.625, 0.1283], ["Ge", 0.875, 0.875, 0.1283], ["Ge", 0.9999, 0.0032, 0.084], ["Ge", 0.2489, 0.2528, 0.0835], ["Ge", 0.994, 0.5035, 0.0839], ["Ge", 0.2524, 0.7486, 0.0854], ["Ge", 0.5044, 0.9992, 0.0863], ["Ge", 0.7496, 0.2501, 0.0846], ["Ge", 0.4988, 0.5011, 0.0825], ["Ge", 0.7467, 0.7525, 0.0832], ["Ge", 0.1132, 0.3725, 0.0407], ["Ge", 0.3878, 0.1292, 0.0446], ["Ge", 0.1334, 0.8802, 0.0441], ["Ge", 0.372, 0.628, 0.0386], ["Ge", 0.6317, 0.3793, 0.0406], ["Ge", 0.871, 0.125, 0.0401], ["Ge", 0.6239, 0.8807, 0.0398], ["Ge", 0.8642, 0.6254, 0.0387], ["Ge", 0.9761, 0.2613, 0.9951], ["Ge", 0.289, 0.9823, 0.0041], ["Ge", 0.9971, 0.7631, 0.0041], ["Ge", 0.2059, 0.5309, 0.0001], ["Ge", 0.5189, 0.2416, 0.9988], ["Ge", 0.7273, 0.0264, 0.9946], ["Ge", 0.4882, 0.7684, 0.9962], ["Ge", 0.7678, 0.4763, 0.9918], ["O", 0.0661, 0.7023, 0.8061], ["O", 0.5707, 0.4805, 0.6313], ["Ca", 0.855, 0.1272, 0.7128], ["O", 0.636, 0.15, 0.9787], ["O", 0.765, 0.4471, 0.6862], ["O", 0.6846, 0.0915, 0.8577], ["O", 0.5006, 0.5118, 0.5403], ["O", 0.2754, 0.1309, 0.7323], ["Ca", 0.791, 0.6367, 0.7917], ["O", 0.0566, 0.5078, 0.623], ["O", 0.2975, 0.355, 0.6916], ["Zr", 0.1058, 0.5456, 0.8228], ["O", 0.5611, 0.3383, 0.6928], ["Zr", 0.4437, 0.158, 0.5807], ["O", 0.2448, 0.494, 0.5415], ["Ca", 0.0843, 0.4596, 0.504], ["Ca", 0.7376, 0.0672, 0.6089], ["O", 0.995, 0.9672, 0.7197], ["Ca", 0.3817, 0.9722, 0.7592], ["O", 0.1246, 0.3975, 0.7826], ["O", 0.0409, 0.3527, 0.56], ["O", 0.7523, 0.9925, 0.944], ["O", 0.9877, 0.1398, 0.7888], ["Zr", 0.3771, 0.6598, 0.8412], ["O", 0.5716, 0.9733, 0.4819], ["O", 0.9554, 0.9371, 0.459], ["Ca", 0.0975, 0.3318, 0.907], ["Zr", 0.3948, 0.3996, 0.5185], ["Zr", 0.051, 0.9508, 0.6618], ["O", 0.5249, 0.6621, 0.8057], ["Ca", 0.6989, 0.6271, 0.6654], ["O", 0.244, 0.0642, 0.9621], ["Zr", 0.6963, 0.2747, 0.5366], ["Zr", 0.4325, 0.4666, 0.6723], ["O", 0.1262, 0.1233, 0.4493], ["O", 0.8336, 0.1699, 0.557], ["O", 0.9463, 0.865, 0.9685], ["Zr", 0.9639, 0.3225, 0.7885], ["O", 0.1972, 0.0258, 0.6459], ["Ca", 0.1974, 0.9209, 0.5779], ["Zr", 0.9068, 0.4943, 0.5833], ["O", 0.3104, 0.5162, 0.6272], ["O", 0.9636, 0.5967, 0.5389], ["O", 0.7346, 0.2384, 0.477], ["O", 0.4706, 0.277, 0.9501], ["O", 0.4912, 0.5748, 0.8811], ["O", 0.8151, 0.6199, 0.6094], ["O", 0.0352, 0.8196, 0.6247], ["O", 0.876, 0.3197, 0.7358], ["Ca", 0.3229, 0.3808, 0.7606], ["O", 0.6828, 0.1741, 0.7517], ["O", 0.0611, 0.58, 0.4513], ["O", 0.7852, 0.2771, 0.8999], ["O", 0.5119, 0.2563, 0.5274], ["O", 0.5772, 0.7469, 0.5521], ["O", 0.8917, 0.3862, 0.9772], ["O", 0.336, 0.0479, 0.5539], ["Zr", 0.1083, 0.6276, 0.9171], ["O", 0.3783, 0.8723, 0.9805], ["O", 0.5549, 0.7149, 0.9534], ["O", 0.563, 0.0153, 0.5809], ["O", 0.1983, 0.0438, 0.8805], ["Ca", 0.5769, 0.4633, 0.8261], ["Zr", 0.6254, 0.1893, 0.9052], ["O", 0.7315, 0.5498, 0.8582], ["O", 0.9866, 0.2988, 0.852], ["O", 0.4503, 0.9635, 0.6907], ["O", 0.226, 0.585, 0.873], ["Zr", 0.1975, 0.4111, 0.5938], ["O", 0.3677, 0.8791, 0.4489], ["O", 0.9398, 0.95, 0.8799], ["O", 0.3946, 0.7807, 0.7399], ["O", 0.6884, 0.712, 0.7302], ["Zr", 0.24, 0.1913, 0.6735], ["Zr", 0.8303, 0.8569, 0.9135], ["Zr", 0.3201, 0.126, 0.9093], ["Zr", 0.8435, 0.4105, 0.8654], ["O", 0.2361, 0.3134, 0.4781], ["O", 0.4835, 0.0679, 0.9019], ["Ca", 0.201, 0.7468, 0.7557], ["Zr", 0.5283, 0.6632, 0.745], ["O", 0.4326, 0.5193, 0.7293], ["Zr", 0.6862, 0.3408, 0.6424], ["O", 0.5037, 0.0473, 0.8028], ["O", 0.6812, 0.8069, 0.8826], ["O", 0.3532, 0.8255, 0.8453], ["O", 0.2765, 0.5809, 0.7967], ["Ca", 0.9286, 0.0082, 0.5217], ["O", 0.1995, 0.7932, 0.6894], ["O", 0.3232, 0.7848, 0.6149], ["O", 0.7789, 0.9193, 0.5566], ["O", 0.1903, 0.937, 0.7791], ["O", 0.0465, 0.8541, 0.537], ["O", 0.0068, 0.5145, 0.8846], ["O", 0.9017, 0.3892, 0.4453], ["Ca", 0.5352, 0.9299, 0.8575], ["O", 0.9328, 0.0667, 0.6362], ["O", 0.2221, 0.4923, 0.9485], ["O", 0.4877, 0.6707, 0.6713], ["Ca", 0.1487, 0.8801, 0.8457], ["Zr", 0.6142, 0.9061, 0.5382], ["O", 0.441, 0.4337, 0.4598], ["Ca", 0.5345, 0.1391, 0.6944], ["O", 0.8311, 0.6857, 0.9256], ["Ca", 0.9094, 0.7731, 0.5762], ["O", 0.1266, 0.2713, 0.6299], ["O", 0.9269, 0.4951, 0.8085], ["Ca", 0.3948, 0.4282, 0.9142], ["O", 0.7853, 0.7393, 0.4803], ["Ca", 0.1642, 0.6741, 0.6358], ["Ca", 0.212, 0.1576, 0.5209], ["O", 0.7132, 0.1738, 0.6669], ["Ca", 0.9826, 0.3748, 0.6766], ["O", 0.7623, 0.4308, 0.5456], ["Ca", 0.6686, 0.5975, 0.5198], ["O", 0.0971, 0.6473, 0.9823], ["O", 0.6274, 0.242, 0.5937], ["O", 0.6896, 0.4985, 0.9475], ["O", 0.3985, 0.1828, 0.6399], ["O", 0.0723, 0.0935, 0.5595], ["Zr", 0.9855, 0.2024, 0.5938], ["O", 0.2784, 0.2865, 0.8935], ["O", 0.5161, 0.3208, 0.7814], ["Zr", 0.6604, 0.6407, 0.9084], ["O", 0.0299, 0.1961, 0.9515], ["Zr", 0.6037, 0.1855, 0.8077], ["Zr", 0.3747, 0.818, 0.6738], ["Zr", 0.6908, 0.3613, 0.7381], ["Ca", 0.9971, 0.7458, 0.4854], ["O", 0.1115, 0.7901, 0.9068], ["O", 0.7749, 0.3148, 0.8154], ["Ca", 0.0739, 0.992, 0.932], ["O", 0.5531, 0.2924, 0.8651], ["O", 0.8658, 0.3359, 0.6211], ["O", 0.3117, 0.2891, 0.5657], ["O", 0.6682, 0.5082, 0.767], ["Zr", 0.1077, 0.0702, 0.7516], ["Ca", 0.8817, 0.1264, 0.8549], ["O", 0.6196, 0.608, 0.4478], ["O", 0.0678, 0.1897, 0.7033], ["Ca", 0.4524, 0.6358, 0.5921]]}, "structure_after_r2scan": {"lattice_angstrom": [[11.361, 0.0, 0.0], [0.0, 11.361, 0.0], [0.0, 0.0, 33.195]], "sites_fractional": [["Ge", 0.0285, 0.0097, 0.4242], ["Ge", 0.2197, 0.2405, 0.4312], ["Ge", 0.9849, 0.4948, 0.4174], ["Ge", 0.2611, 0.764, 0.4446], ["Ge", 0.4921, 0.9691, 0.4374], ["Ge", 0.7839, 0.2839, 0.4316], ["Ge", 0.5052, 0.5131, 0.4242], ["Ge", 0.7222, 0.7183, 0.4338], ["Ge", 0.1247, 0.3726, 0.3813], ["Ge", 0.3805, 0.1262, 0.394], ["Ge", 0.1439, 0.8646, 0.3846], ["Ge", 0.3627, 0.6392, 0.3867], ["Ge", 0.6314, 0.3761, 0.3851], ["Ge", 0.8786, 0.1287, 0.3865], ["Ge", 0.6235, 0.8686, 0.3887], ["Ge", 0.8623, 0.6322, 0.3823], ["Ge", 0.9982, 0.2476, 0.3413], ["Ge", 0.2574, 0.004, 0.3449], ["Ge", 0.0018, 0.7545, 0.3432], ["Ge", 0.254, 0.5028, 0.3428], ["Ge", 0.5003, 0.2476, 0.3455], ["Ge", 0.7497, 0.9988, 0.3454], ["Ge", 0.4985, 0.7492, 0.3435], ["Ge", 0.7479, 0.4999, 0.3411], ["Ge", 0.125, 0.125, 0.2995], ["Ge", 0.375, 0.375, 0.2995], ["Ge", 0.125, 0.625, 0.2995], ["Ge", 0.375, 0.875, 0.2995], ["Ge", 0.625, 0.125, 0.2995], ["Ge", 0.875, 0.375, 0.2995], ["Ge", 0.625, 0.625, 0.2995], ["Ge", 0.875, 0.875, 0.2995], ["Ge", 0.0, 0.0, 0.2567], ["Ge", 0.25, 0.25, 0.2567], ["Ge", 0.0, 0.5, 0.2567], ["Ge", 0.25, 0.75, 0.2567], ["Ge", 0.5, 0.0, 0.2567], ["Ge", 0.75, 0.25, 0.2567], ["Ge", 0.5, 0.5, 0.2567], ["Ge", 0.75, 0.75, 0.2567], ["Ge", 0.125, 0.375, 0.2139], ["Ge", 0.375, 0.125, 0.2139], ["Ge", 0.125, 0.875, 0.2139], ["Ge", 0.375, 0.625, 0.2139], ["Ge", 0.625, 0.375, 0.2139], ["Ge", 0.875, 0.125, 0.2139], ["Ge", 0.625, 0.875, 0.2139], ["Ge", 0.875, 0.625, 0.2139], ["Ge", 0.0, 0.25, 0.1711], ["Ge", 0.25, 0.0, 0.1711], ["Ge", 0.0, 0.75, 0.1711], ["Ge", 0.25, 0.5, 0.1711], ["Ge", 0.5, 0.25, 0.1711], ["Ge", 0.75, 0.0, 0.1711], ["Ge", 0.5, 0.75, 0.1711], ["Ge", 0.75, 0.5, 0.1711], ["Ge", 0.125, 0.125, 0.1283], ["Ge", 0.375, 0.375, 0.1283], ["Ge", 0.125, 0.625, 0.1283], ["Ge", 0.375, 0.875, 0.1283], ["Ge", 0.625, 0.125, 0.1283], ["Ge", 0.875, 0.375, 0.1283], ["Ge", 0.625, 0.625, 0.1283], ["Ge", 0.875, 0.875, 0.1283], ["Ge", 0.0001, 0.0016, 0.085], ["Ge", 0.249, 0.252, 0.0847], ["Ge", 0.9941, 0.5016, 0.0844], ["Ge", 0.2524, 0.7479, 0.0863], ["Ge", 0.5044, 0.9983, 0.087], ["Ge", 0.7487, 0.2488, 0.0854], ["Ge", 0.4986, 0.5003, 0.0838], ["Ge", 0.7476, 0.7503, 0.0842], ["Ge", 0.1122, 0.3679, 0.0416], ["Ge", 0.3834, 0.1253, 0.0456], ["Ge", 0.1306, 0.8762, 0.0449], ["Ge", 0.3707, 0.6251, 0.0401], ["Ge", 0.628, 0.3756, 0.0417], ["Ge", 0.8691, 0.121, 0.0415], ["Ge", 0.6213, 0.875, 0.0411], ["Ge", 0.8625, 0.6209, 0.0394], ["Ge", 0.9733, 0.2562, 0.9972], ["Ge", 0.286, 0.9769, 0.0059], ["Ge", 0.9979, 0.7546, 0.0057], ["Ge", 0.2066, 0.525, 0.0027], ["Ge", 0.5177, 0.2343, 0.0008], ["Ge", 0.7253, 0.0194, 0.9975], ["Ge", 0.4849, 0.7636, 0.9981], ["Ge", 0.7653, 0.4702, 0.9938], ["O", 0.0649, 0.6864, 0.8102], ["O", 0.5607, 0.4673, 0.633], ["Ca", 0.8371, 0.1112, 0.7187], ["O", 0.6349, 0.1423, 0.9819], ["O", 0.7562, 0.4329, 0.6874], ["O", 0.6777, 0.0788, 0.8597], ["O", 0.4944, 0.5005, 0.542], ["O", 0.261, 0.1184, 0.7335], ["Ca", 0.7866, 0.6235, 0.7936], ["O", 0.0454, 0.4986, 0.6236], ["O", 0.2888, 0.3412, 0.6932], ["Zr", 0.1023, 0.5285, 0.8253], ["O", 0.5504, 0.3252, 0.6944], ["Zr", 0.4336, 0.1502, 0.5817], ["O", 0.2376, 0.4875, 0.5433], ["Ca", 0.0775, 0.4546, 0.5057], ["Ca", 0.7267, 0.0603, 0.6089], ["O", 0.9805, 0.951, 0.7205], ["Ca", 0.3719, 0.9618, 0.7614], ["O", 0.1164, 0.382, 0.7846], ["O", 0.0304, 0.3481, 0.5603], ["O", 0.748, 0.9819, 0.9472], ["O", 0.9742, 0.1256, 0.7887], ["Zr", 0.374, 0.643, 0.843], ["O", 0.5684, 0.9721, 0.4828], ["O", 0.9584, 0.9319, 0.4613], ["Ca", 0.0925, 0.3144, 0.908], ["Zr", 0.3854, 0.3922, 0.5199], ["Zr", 0.0299, 0.9577, 0.6619], ["O", 0.5223, 0.6463, 0.8082], ["Ca", 0.6909, 0.6142, 0.667], ["O", 0.2386, 0.0565, 0.9637], ["Zr", 0.6846, 0.2681, 0.537], ["Zr", 0.4227, 0.4556, 0.6741], ["O", 0.1247, 0.1188, 0.4484], ["O", 0.8218, 0.162, 0.5561], ["O", 0.9442, 0.8537, 0.97], ["Zr", 0.9546, 0.3099, 0.7905], ["O", 0.1862, 0.0135, 0.6476], ["Ca", 0.1897, 0.9117, 0.5814], ["Zr", 0.8955, 0.4858, 0.5842], ["O", 0.2999, 0.5051, 0.6292], ["O", 0.9516, 0.5899, 0.54], ["O", 0.7252, 0.2378, 0.4766], ["O", 0.4702, 0.2656, 0.9519], ["O", 0.4881, 0.5614, 0.8836], ["O", 0.8042, 0.61, 0.611], ["O", 0.0226, 0.8146, 0.63], ["O", 0.8654, 0.3048, 0.7379], ["Ca", 0.3159, 0.3676, 0.7622], ["O", 0.6714, 0.1606, 0.7546], ["O", 0.0577, 0.5776, 0.4536], ["O", 0.7793, 0.2646, 0.9034], ["O", 0.501, 0.2473, 0.5275], ["O", 0.5615, 0.7396, 0.5523], ["O", 0.8905, 0.3823, 0.9802], ["O", 0.3255, 0.0388, 0.5557], ["Zr", 0.1091, 0.6113, 0.9191], ["O", 0.3765, 0.8688, 0.9826], ["O", 0.5491, 0.7072, 0.9555], ["O", 0.5527, 0.0065, 0.5809], ["O", 0.1943, 0.0282, 0.8827], ["Ca", 0.5752, 0.4494, 0.8286], ["Zr", 0.6206, 0.1769, 0.9077], ["O", 0.7288, 0.5366, 0.8614], ["O", 0.9808, 0.2823, 0.8538], ["O", 0.4363, 0.9517, 0.6935], ["O", 0.225, 0.5646, 0.8753], ["Zr", 0.1872, 0.4033, 0.5957], ["O", 0.3685, 0.8796, 0.4478], ["O", 0.9345, 0.9371, 0.8822], ["O", 0.3956, 0.7696, 0.7443], ["O", 0.6843, 0.6995, 0.7321], ["Zr", 0.2286, 0.1787, 0.6745], ["Zr", 0.8231, 0.8461, 0.916], ["Zr", 0.3166, 0.1117, 0.9108], ["Zr", 0.8394, 0.3965, 0.8682], ["O", 0.2312, 0.3078, 0.4789], ["O", 0.48, 0.0522, 0.9056], ["Ca", 0.2024, 0.7287, 0.7593], ["Zr", 0.5246, 0.6492, 0.7472], ["O", 0.4273, 0.5056, 0.7313], ["Zr", 0.6748, 0.3286, 0.644], ["O", 0.4904, 0.038, 0.8066], ["O", 0.6761, 0.7954, 0.8845], ["O", 0.3468, 0.8082, 0.8472], ["O", 0.2729, 0.5618, 0.7991], ["Ca", 0.9185, 0.997, 0.524], ["O", 0.205, 0.7577, 0.6941], ["O", 0.3132, 0.7731, 0.618], ["O", 0.7683, 0.9071, 0.5589], ["O", 0.1793, 0.9227, 0.7805], ["O", 0.0353, 0.8443, 0.541], ["O", 0.0034, 0.4976, 0.8882], ["O", 0.8969, 0.3881, 0.4455], ["Ca", 0.528, 0.9162, 0.8596], ["O", 0.9178, 0.0641, 0.6329], ["O", 0.2262, 0.4838, 0.9518], ["O", 0.4834, 0.6564, 0.6737], ["Ca", 0.1428, 0.8651, 0.8475], ["Zr", 0.605, 0.8976, 0.5388], ["O", 0.4336, 0.4347, 0.461], ["Ca", 0.5219, 0.1256, 0.6945], ["O", 0.8217, 0.6764, 0.9301], ["Ca", 0.9002, 0.7653, 0.5806], ["O", 0.1156, 0.2622, 0.6305], ["O", 0.922, 0.4814, 0.8116], ["Ca", 0.3922, 0.4142, 0.9156], ["O", 0.7762, 0.7394, 0.482], ["Ca", 0.1518, 0.6653, 0.639], ["Ca", 0.206, 0.1479, 0.5212], ["O", 0.7035, 0.1622, 0.6689], ["Ca", 0.9666, 0.3575, 0.6775], ["O", 0.7522, 0.4231, 0.5463], ["Ca", 0.6596, 0.5914, 0.5217], ["O", 0.0972, 0.6377, 0.9847], ["O", 0.6171, 0.2321, 0.5943], ["O", 0.6832, 0.4877, 0.9502], ["O", 0.3884, 0.1711, 0.6407], ["O", 0.063, 0.0883, 0.5586], ["Zr", 0.9744, 0.1983, 0.592], ["O", 0.2745, 0.2724, 0.8961], ["O", 0.5095, 0.3102, 0.784], ["Zr", 0.6546, 0.6294, 0.9105], ["O", 0.0237, 0.1865, 0.9542], ["Zr", 0.5937, 0.1733, 0.8105], ["Zr", 0.3691, 0.8003, 0.6767], ["Zr", 0.6794, 0.3472, 0.7396], ["Ca", 0.9857, 0.7369, 0.4893], ["O", 0.1093, 0.7737, 0.9091], ["O", 0.768, 0.3019, 0.8188], ["Ca", 0.0702, 0.9783, 0.9339], ["O", 0.5448, 0.2788, 0.868], ["O", 0.8534, 0.3271, 0.6209], ["O", 0.3025, 0.2811, 0.5665], ["O", 0.6647, 0.4937, 0.7689], ["Zr", 0.0958, 0.0532, 0.7524], ["Ca", 0.8749, 0.1107, 0.8553], ["O", 0.6139, 0.6064, 0.4484], ["O", 0.054, 0.1657, 0.7017], ["Ca", 0.4394, 0.6253, 0.593]]}, "definitions": "The barrier for holes is the channel's valence edge less the insulator's, and that for electrons is the insulator's conduction edge less the channel's. By our own rule, the glass's valence edge passes over one filled level for every 20 anions, which in oxides usually puts it 0.2 to 0.7 eV under the highest, and with nitrogen can put it further. Its conduction edge passes over up to as many empty levels that are spread over fewer than ten atoms.", "run_times": ["r²SCAN and HSE06 on the channel's crystal in our DFT code (8 atoms): 44 s on 16 vCPUs (Intel Xeon).", "melt, quench and vibrations of the glass with PET-MAD, 6 runs (105 atoms): 1,659 to 1,747 s each on 4 vCPUs (AMD EPYC).", "r²SCAN relaxation of the glass in our DFT code, 6 runs (105 atoms): 138 to 1,186 s each on 16 vCPUs (AMD EPYC, Intel Xeon).", "levels of the glass in our DFT code, once with HSE06 and twice with dielectric-dependent PBE0, 6 runs (105 atoms): 215 to 471 s each on 16 vCPUs (AMD EPYC, Intel Xeon).", "melt and quench of the insulator on the channel with PET-MAD, 10 runs (229 atoms): 800 to 1,301 s each on 16 vCPUs (AMD EPYC, Intel Xeon).", "r²SCAN relaxation of the stack in our DFT code, 10 runs (229 atoms): 224 to 701 s each on 16 vCPUs (AMD EPYC, Intel Xeon)."]}